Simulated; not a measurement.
{"formula": "V4WIr5", "space_group": "P4/mmm", "property": "relaxed structure and formation energy", "method": {"name": "r²SCAN", "program": "dft", "known_error": "On magnetic metals in our tests, it missed measured formation enthalpies by 0.08 eV per atom and volumes by 2% on average. Its competing phases and elements may have used any of our builds. Put on one zero, their energies agreed within 0.13 meV per atom in nine of ten, but about one magnetic run in fifty ended in another state."}, "notes": ["A learned potential took the relaxation's first steps, and DFT finished it. No distortion of lower symmetry was looked for, except any that an order of spins or orbitals brings, so the crystal may be unstable against one.", "The values with spin–orbit coupling rest on a further run, with no atom moved and the spins started along c. All the others leave it out.", "The hull is built from a list of measured and predicted phases of these elements, in the same method. Most of those were relaxed by a learned potential and then loosely by DFT, which in a few left the potential's cell as it was.", "In our tests the cohesive energies of 22 transition metals missed by 0.4 eV per atom on average, and a compound carries its elements' errors in proportion.", "The states at the Fermi level are averaged over about 0.1 eV.", "A label such as V1 counts that element's sites, in the structure's order.", "The formation energy is relative to bcc V, bcc W and fcc Ir.", "Our list of phases has no other structure of this formula, so none was compared."], "caution": "Some of these results are doubtful; see the notes after them.", "values": {"formation_energy_eV_per_atom": -0.501, "energy_above_hull_meV_per_atom": 44, "cohesive_energy_eV_per_atom": 6.73, "band_gap_eV": 0.0, "states_at_fermi_level_per_eV_per_atom": 0.83, "unenhanced_sommerfeld_coefficient_mJ_per_K2_per_mol_of_atoms": 1.96, "density_g_per_cm3": 16.06, "volume_Å3_per_atom": 13.94, "magnetic_order": "ferromagnetic", "kind_of_order_is_decided_in_this_method": false, "net_moment_μB_per_formula_unit": 1.63, "formation_energy_with_spin_orbit_eV_per_atom": -0.499, "band_gap_with_spin_orbit_eV": 0.0, "states_at_fermi_level_with_spin_orbit_per_eV_per_atom": 0.85, "dimensions_of_bonding": 3, "is_polar": false, "nearest_neighbours_Å": {"V–Ir": 2.65, "W–W": 2.75}, "neighbours": {"V1": "8 Ir at 2.67 Å and 4 V at 2.75 Å [cuboctahedron]", "V2": "8 Ir (4 at 2.65 and 4 at 2.66 Å) and 4 V at 2.75 Å [cuboctahedron]", "W": "4 W at 2.75 Å and 8 Ir at 2.75 Å [cuboctahedron]", "Ir1": "8 V at 2.66 Å and 4 Ir at 2.75 Å [cuboctahedron]", "Ir2": "4 V at 2.67 Å, 4 Ir at 2.75 Å and 4 W at 2.75 Å [cuboctahedron]", "Ir3": "8 V (4 at 2.65 and 4 at 2.67 Å) and 4 Ir at 2.75 Å [cuboctahedron]"}, "shortest_distances_of_other_pairs_Å": {"V–W": 3.77}, "lowest_mixture_of_other_formulas": [{"formula": "VIr", "space_group": "Cmmm", "share_of_atoms": 0.8, "formation_energy_eV_per_atom": -0.605, "structure_is_from": "the Materials Project"}, {"formula": "WIr", "space_group": "Pmma", "share_of_atoms": 0.2, "formation_energy_eV_per_atom": -0.301, "structure_is_from": "the Materials Project"}], "energy_above_that_mixture_meV_per_atom": 44}, "structure": {"cell": {"a": 2.752, "c": 18.408}, "sites": [["V", "2g", 0, 0, 0.2048], ["V", "2g", 0, 0, 0.4016], ["W", "1a", 0, 0, 0], ["Ir", "1d", 0.5, 0.5, 0.5], ["Ir", "2h", 0.5, 0.5, 0.1057], ["Ir", "2h", 0.5, 0.5, 0.3042]], "relaxed_in": "r²SCAN", "before_relaxation": {"source": "a calculated one from the Alexandria database", "space_group": "P4/mmm", "cell": {"a": 2.765, "c": 18.574}, "sites": [["V", "2g", 0, 0, 0.2048], ["V", "2g", 0, 0, 0.4015], ["W", "1a", 0, 0, 0], ["Ir", "1d", 0.5, 0.5, 0.5], ["Ir", "2h", 0.5, 0.5, 0.1052], ["Ir", "2h", 0.5, 0.5, 0.3038]]}}, "notes_on_the_results": {"notes": ["The magnetic order is undecided, since the lowest states are too close to rank with confidence. DFT often gives a metal weak moments that the real one lacks, so this one's may not be real."]}, "run_times": {"relaxation_and_ground_state": ["The learned potential PET-OMat, first guess at the structure, which DFT may not use (10 atoms): 10 s on 4 vCPUs (AMD EPYC).", "r²SCAN single point, 10 runs: from 9 s (10 atoms, 242 k-points, light settings) to 69 s (20 atoms, 128 k-points, spin-polarised, light settings) on 4 vCPUs (AMD EPYC), summing to 4.4 min.", "r²SCAN single point, 9 runs (spin-polarised): from 13 s to 68 s (both of those: 20 atoms, 162 k-points, light settings) on 16 vCPUs (AMD EPYC), summing to 5.4 min.", "r²SCAN relaxation, 3 runs (10 atoms): from 13 s (676 k-points, 4 steps) to 22 s (676 k-points, spin-polarised, 4 steps) on 16 vCPUs, summing to 50 s.", "r²SCAN relaxation (10 atoms, 256 k-points, 5 steps): 19 s on 4 vCPUs (AMD EPYC).", "r²SCAN single point, 2 runs (20 atoms, 121 k-points, spin-polarised, light settings): 3.2 to 3.4 min each on 4 vCPUs (AMD EPYC).", "r²SCAN single point with band energies (10 atoms, 676 k-points, bands at 198 k-points, spin-polarised): 29 s on 16 vCPUs (AMD EPYC).", "r²SCAN single point with density of states (10 atoms, 162 k-points, 1,296-point k-mesh for the density of states, spin-polarised): 16 s on 16 vCPUs (AMD EPYC).", "r²SCAN+SOC single point with density of states (10 atoms, 162 k-points, 1,296-point k-mesh for the density of states): 46 s on 16 vCPUs (AMD EPYC).", "Together these used 2.8 vCPU-hours."]}}